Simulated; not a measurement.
{"formula": "DyTaO4", "space_group": "P2/c", "property": "phonon spectrum", "method": {"name": "harmonic phonons by finite displacements in r²SCAN", "program": "Our DFT code for the forces and phonopy 4.13 for the interpolation, with our own scripts for the force constants and sums", "known_error": "In our tests of r²SCAN on insulators without moments, the highest optical frequency at Γ, without any longitudinal shift, was typically 1.3% from the measured one (91 crystals) and the entropy at 298 K 1.2% (62), with nine in ten within about 6 and 4%, but one soft polar mode was 30% too low."}, "notes": ["The force constants are from frozen waves at 8 distinct wavevectors, on a superlattice that is at least 10 Å across.", "The LO–TO splitting is from Born charges and ε∞ found by perturbation theory in our DFT code with r²SCAN.", "The optical frequencies at Γ are without the shift of the longitudinal modes.", "The sums over the modes are given whether or not the crystal survives to each temperature, and leave out anharmonicity and thermal expansion.", "The sums also lack the part of the 4f electrons that are held in the core.", "An instability between the calculated wavevectors could be missed, as could a weak one to a uniform strain.", "The Debye temperature is that of a Debye spectrum with the same mean frequency, and can lie far from the usual one, which rests on the sound waves.", "The dispersion's lines are in the reciprocal axes of the conventional cell, and run from Γ up to the wave that doubles the primitive cell. A point with * is interpolated, which is least sure for the lowest branches, and can make a real mode imaginary. At ζ = 0 the longitudinal modes have their shift for that direction.", "Wavevectors q are in the reciprocal axes of the conventional cell.", "Our tests of these vibrations against measurement had no crystal with a partly filled 4f shell in the core.", "The values leave out spin–orbit coupling.", "The remaining notes are on the crystal's structure and ground state.", "Dy is calculated as trivalent, with its 4f electrons held in the core, so their moment and levels are left out. Its PAW file is pslibrary's, regenerated with an added f projector that was set by agreement with VASP.", "The gap in r²SCAN is usually too narrow, but the 4f levels that are left out, above all Pr's and Tb's, can really lie inside a wide gap, and make the real one narrower still.", "The ground state's values with spin–orbit coupling are our DFT code's without it, plus the changes that VASP finds in r²SCAN, since our DFT code can't add it with our PAW files that hold 4f electrons in the core."], "structure": {"cell": {"a": 5.111, "b": 5.439, "c": 5.303, "beta": 96.5}, "sites": [["Dy", "2e", 0, 0.2351, 0.25], ["Ta", "2f", 0.5, 0.6958, 0.25], ["O", "4g", 0.2512, 0.0822, 0.599], ["O", "4g", 0.2673, 0.438, 0.9904]], "relaxed_in": "r²SCAN", "starting_structure": "a calculated one from the Materials Project"}, "values": {"has_imaginary_modes": false, "highest_frequency_cm-1": 833, "optical_frequencies_at_gamma_cm-1": [109, 112, 126, 140, 144, 148, 163, 180, 182, 199, 229, 264, 268, 282, 283, 304, 322, 354, 386, 415, 418, 428, 507, 507, 535, 547, 616, 658, 660, 667, 696, 798, 817], "highest_longitudinal_frequency_at_gamma_cm-1": 833, "frequencies_at_zone_boundary_cm-1": {"q = (0, 1/2, 0)": [66, 71, 90, 101, 108, 134, 136, 156, 161, 164, 173, 183, 223, 253, 269, 276, 297, 309, 332, 334, 351, 353, 443, 447, 463, 498, 498, 528, 532, 653, 666, 691, 693, 694, 827, 827], "q = (0, 0, 1/2)": [72, 72, 94, 94, 128, 128, 154, 154, 166, 166, 193, 193, 230, 230, 266, 266, 288, 288, 346, 346, 354, 354, 397, 397, 488, 488, 519, 519, 612, 612, 664, 664, 729, 729, 806, 806], "q = (1/2, 0, 0)": [76, 81, 93, 95, 124, 134, 155, 160, 161, 161, 178, 185, 225, 232, 253, 254, 264, 277, 347, 358, 367, 391, 411, 436, 482, 485, 499, 528, 598, 625, 630, 641, 663, 800, 820, 829], "q = (1/2, 1/2, 0)": [83, 87, 103, 111, 116, 129, 152, 153, 161, 164, 189, 193, 235, 242, 266, 270, 302, 321, 324, 357, 386, 398, 424, 433, 454, 463, 508, 520, 622, 631, 632, 638, 653, 782, 794, 827], "q = (1/2, 0, 1/2)": [87, 87, 103, 103, 125, 125, 134, 134, 184, 184, 191, 191, 243, 243, 266, 266, 305, 305, 344, 344, 372, 372, 404, 404, 478, 478, 520, 520, 598, 598, 636, 636, 734, 734, 813, 813], "q = (1/2, 1/2, 1/2)": [88, 88, 99, 99, 109, 109, 128, 128, 193, 193, 203, 203, 255, 255, 270, 270, 304, 304, 353, 353, 387, 387, 438, 438, 458, 458, 509, 509, 603, 603, 643, 643, 716, 716, 810, 810], "q = (0, 1/2, 1/2)": [103, 103, 104, 104, 132, 132, 145, 145, 169, 169, 185, 185, 245, 245, 284, 284, 316, 316, 327, 327, 372, 372, 435, 435, 459, 459, 503, 503, 576, 576, 658, 658, 726, 726, 823, 823]}, "dispersion_cm-1": {"(ζ, 0, 0)": {"ζ = 0": [0, 0, 0, 109, 112, 126, 140, 145, 148, 175, 180, 182, 229, 240, 264, 268, 282, 283, 322, 354, 366, 386, 418, 418, 428, 507, 507, 547, 568, 616, 660, 667, 696, 798, 816, 817], "ζ = 1/4*": [44, 45, 94, 110, 117, 124, 132, 146, 152, 171, 183, 187, 226, 236, 262, 268, 269, 280, 328, 360, 367, 388, 413, 428, 446, 503, 506, 537, 581, 621, 645, 656, 678, 806, 811, 825], "ζ = 1/2": [76, 81, 93, 95, 124, 134, 155, 160, 161, 161, 178, 185, 225, 232, 253, 254, 264, 277, 347, 358, 367, 391, 411, 436, 482, 485, 499, 528, 598, 625, 630, 641, 663, 800, 820, 829]}, "(0, ζ, 0)": {"ζ = 0": [0, 0, 0, 109, 112, 126, 144, 146, 148, 163, 180, 182, 199, 229, 268, 282, 283, 292, 304, 327, 354, 415, 418, 428, 477, 507, 507, 535, 553, 658, 660, 667, 696, 716, 817, 833], "ζ = 1/4*": [40, 44, 71, 102, 120, 120, 144, 146, 155, 164, 182, 185, 212, 241, 273, 278, 288, 293, 316, 330, 350, 389, 424, 441, 471, 503, 514, 532, 536, 655, 664, 675, 695, 708, 821, 831], "ζ = 1/2": [66, 71, 90, 101, 108, 134, 136, 156, 161, 164, 173, 183, 223, 253, 269, 276, 297, 309, 332, 334, 351, 353, 443, 447, 463, 498, 498, 528, 532, 653, 666, 691, 693, 694, 827, 827]}, "(0, 0, ζ)": {"ζ = 0": [0, 0, 0, 109, 112, 126, 140, 148, 151, 168, 180, 182, 200, 229, 264, 268, 282, 283, 322, 348, 354, 386, 418, 428, 471, 507, 507, 547, 607, 616, 660, 667, 696, 751, 798, 817], "ζ = 1/4*": [42, 47, 89, 110, 112, 122, 135, 141, 165, 170, 188, 191, 211, 240, 252, 271, 281, 309, 310, 348, 359, 370, 404, 418, 476, 505, 512, 530, 607, 616, 662, 666, 707, 745, 801, 813], "ζ = 1/2": [72, 72, 94, 94, 128, 128, 154, 154, 166, 166, 193, 193, 230, 230, 266, 266, 288, 288, 346, 346, 354, 354, 397, 397, 488, 488, 519, 519, 612, 612, 664, 664, 729, 729, 806, 806]}}, "density_of_states": {"bin_width_cm-1": 50, "percent_of_modes": [1, 7, 14, 11, 5, 10, 7, 7, 5, 5, 6, 2, 5, 5, 3, 1, 6]}, "mean_frequency_cm-1": 362, "mean_frequency_by_element_cm-1": {"Dy": 140, "Ta": 188, "O": 462}, "debye_temperature_of_the_mean_frequency_K": 695, "widest_gap_cm-1": 0, "zero_point_energy_meV_per_atom": 67.4, "vibrational_free_energy_meV_per_atom": {"50 K": 67, "100 K": 66, "200 K": 56, "298 K": 39, "600 K": -49, "1000 K": -220}, "vibrational_entropy_J_per_K_mol_atoms": {"50 K": 1.4, "100 K": 5.2, "200 K": 13.2, "298 K": 20.0, "600 K": 34.9, "1000 K": 47.0}, "isochoric_heat_capacity_J_per_K_mol_atoms": {"50 K": 3.2, "100 K": 8.2, "200 K": 15.1, "298 K": 18.9, "600 K": 23.0, "1000 K": 24.2}, "isochoric_specific_heat_at_298_K_J_per_g_K": 0.278, "mean_on_site_force_constant_N_per_m": {"Dy": 227, "Ta": 593, "O": 236}, "rms_displacement_along_one_axis_at_298_K_Å": {"Dy": 0.061, "Ta": 0.055, "O": 0.075}, "rms_displacement_along_one_axis_at_0_K_Å": {"Dy": 0.029, "Ta": 0.026, "O": 0.054}, "rms_displacement_by_axis_at_298_K_Å": {"Dy": {"a": 0.06, "b": 0.062, "c": 0.061}, "Ta": {"a": 0.055, "b": 0.058, "c": 0.052}, "O": {"a": 0.074, "b": 0.076, "c": 0.076}}}, "ground_state": {"method": "r²SCAN", "program": "our DFT code", "energy_above_hull_meV_per_atom": 0, "magnetic_order_without_4f_moments": "none"}, "notes_on_the_results": {"notes": ["The zone's boundary is listed only where a wave doubles the cell. The softest mode there has 48% of its kinetic energy on Dy and 45% on Ta.", "The spectrum has no gap wider than 6 cm⁻¹."]}, "run_times": {"this_property": ["Our DFT code, r²SCAN single point, 21 runs (12 atoms, 96 k-points): 13 to 23 s each on 4 vCPUs, summing to 6.6 min.", "Our DFT code, r²SCAN single point, 64 runs (24 atoms, 48 k-points): 9 to 17 s each on 16 vCPUs (AMD EPYC), summing to 14 min.", "Our DFT code, r²SCAN DFPT permittivity and Born charges with their ground state (12 atoms, 72 k-points, 288-point k-mesh for the field's response in a reduced basis, 8×8×8 k-mesh for the sum of the electric susceptibility): 90 s on 16 vCPUs (AMD EPYC).", "phonopy, phonon spectrum and thermal properties from given force constants (12 atoms): 4 s on 4 vCPUs (AMD EPYC).", "phonopy, phonon density of states from given force constants (12 atoms): 3 s on 4 vCPUs (AMD EPYC).", "phonopy, phonon dispersion from given force constants (12 atoms): 2 s on 4 vCPUs (AMD EPYC).", "Together these used 4.6 vCPU-hours."]}}